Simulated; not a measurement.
{"formula": "Cs2KNp2S7", "space_group": "I4/mmm", "property": "altermagnetism and spin splitting", "method": {"name": "r²SCAN+rVV10", "program": "dft", "known_error": "Its classing of a given order agreed with a second analysis for all 137 antiferromagnets in our tests, so it is as sure as the calculated order and structure."}, "notes": ["In the calculated order, spins are opposed in all of the Np–Np pairs at 5.12 Å and in none at 5.17 Å. The real crystal's pattern can be another.", "The values leave out spin–orbit coupling.", "The remaining notes are on the crystal's structure and ground state.", "A partly filled 5f shell has several states in r²SCAN, and a calculation can end in one that is up to 0.1 eV per atom above the lowest, with another gap and another ranking of the magnetic orders.", "The moments on neptunium are the spins alone, without the orbital moment, which opposes the spin and is usually as large or larger. The real moments on neptunium, and their order, may be quite different, or they may vanish.", "r²SCAN puts the filled 5f levels of neptunium too high and the empty ones too low, which can close a gap.", "r²SCAN+rVV10 can give a metal moments that are too large, or that the real one lacks, and can choose the wrong order."], "structure": {"cell": {"a": 5.173, "c": 27.264}, "sites": [["Cs", "4e", 0, 0, 0.1855], ["K", "2a", 0, 0, 0], ["Np", "4e", 0, 0, 0.4061], ["S", "2b", 0, 0, 0.5], ["S", "4e", 0, 0, 0.3163], ["S", "8g", 0, 0.5, 0.0911]], "relaxed_in": "r²SCAN+rVV10", "starting_structure": "a calculated one from the Alexandria database"}, "values": {"is_altermagnet": false, "largest_spin_moment_within_a_sphere_μB": 2.0}, "ground_state": {"method": "r²SCAN+rVV10", "program": "dft", "energy_above_hull_meV_per_atom": 118, "magnetic_order": "antiferromagnetic"}, "notes_on_the_results": {"notes": ["It isn't an altermagnet, since an inversion takes one spin's atoms to the other's, which makes the two spins' bands the same at every k-point. None of the orders that were searched is one.", "The remaining notes are on the crystal's structure and ground state.", "Spin–orbit coupling takes the ground state's density of states at the Fermi level from 0.18 to 0.25 per eV per atom."]}}